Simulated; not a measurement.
{"material": "amorphous Ga₀.₈B₀.₂O₁.₀₉N₀.₂₇ on 4H-SiC", "family": "amorphous insulators on GaN and silicon carbide", "design": {"channel": "4H-SiC", "host": "Ga", "guest": "B", "share": 0.2, "nitrogen": 0.2}, "what": "one cell of amorphous Ga₀.₈B₀.₂O₁.₀₉N₀.₂₇", "formula": "Ga44B11N15O60", "method": "Quenched from the melt with the learned potential PET-MAD, which also gave the vibrations, and relaxed with its cell in r²SCAN (our DFT code). The gap with vibrations is from one snapshot, so its difference from the gap at rest is noisy. A gap is at Γ. It passes over one filled level for every 20 anions, and up to as many empty ones that are spread over fewer than ten atoms. The optical permittivity is from r²SCAN in VASP.", "check_against_measurements": {"summary": "Barriers for holes were compared with 18 photoemission values from three groups, mostly of simple oxides on GaN. A change of insulator within one group's values was 0.63 eV off, against 1.03 eV for predicting no change, but among the metal oxides alone it was hardly better than predicting no change. Barriers for electrons failed the same check (1.6 eV off, no better than no change), and oxynitrides, the interface's own dipole and the other properties are unchecked.", "properties": {"barrier for holes": {"bar": "missed, with an error in a change of 0.63 eV, where 0.5 was allowed and predicting no change gives 1.03", "least_change_taken_as_resolved": "0.65 eV"}}, "failed": {"barrier for electrons": "an error in a change of 1.63 eV, against a bar of 0.50 and 1.60 for predicting no change"}}, "known_limit": "Against 12 measured cases on GaN and SiC, ten of this method's conduction edges were within about 0.8 eV, as often high as low. MgO's was about 3 eV too low, and that of an oxide of Al and Ti 1.5 eV too high. So a change in the barrier for electrons between insulators was no better than predicting none.", "caveats": ["By our own rule, a cell is partly crystallised if its cations' strongest Bragg peak is over half a perfect crystal's. Glassy ones have 0.15 to 0.4 of it, and some lie between.", "The hybrid's gaps of these glasses can miss those of real films by about 2 eV either way. Silica's is 9.9 eV against a measured 8.9 (Afanas'ev and Stesmans, 2000), and MgO's barriers on GaN are 2.3 eV for holes and 0.1 for electrons, against a measured 1.2 and 2.8 (Supardan and colleagues, 2019)."], "quench_ps": 15.0, "partly_crystallised": false, "density_g_cm3": 4.573, "optical_permittivity_zz": 3.55, "gap_ev": {"r2scan": 2.446, "hse06": 3.458, "dielectric_dependent_pbe0": 4.486, "dielectric_dependent_pbe0_with_vibrations": 4.275}, "cations": {"B": {"anions_around": 3.091, "median_bond_angstrom": 1.403}, "Ga": {"anions_around": 4.273, "median_bond_angstrom": 1.896}}, "largest_force_left_ev_angstrom": 0.04, "structure_from_learned_potential": {"lattice_angstrom": [[11.642, 0.0, 0.0], [0.0, 11.642, 0.0], [0.0, 0.0, 11.642]], "sites_fractional": [["Ga", 0.6326, 0.7455, 0.6156], ["Ga", 0.694, 0.4962, 0.6109], ["Ga", 0.7591, 0.8301, 0.8846], ["O", 0.4577, 0.7913, 0.9805], ["O", 0.2162, 0.44, 0.3478], ["B", 0.1773, 0.1975, 0.2023], ["Ga", 0.3355, 0.3358, 0.3139], ["B", 0.1474, 0.7566, 0.3243], ["N", 0.9452, 0.077, 0.7588], ["N", 0.3485, 0.974, 0.9734], ["O", 0.2056, 0.0001, 0.7374], ["B", 0.2078, 0.7704, 0.6939], ["O", 0.4421, 0.5603, 0.8931], ["O", 0.4544, 0.9232, 0.7211], ["O", 0.6976, 0.5447, 0.7626], ["N", 0.4773, 0.7226, 0.6425], ["O", 0.7203, 0.2353, 0.3541], ["Ga", 0.8544, 0.7327, 0.2163], ["Ga", 0.6726, 0.2614, 0.7627], ["N", 0.6555, 0.3274, 0.611], ["B", 0.3471, 0.2307, 0.7082], ["N", 0.5854, 0.3563, 0.8613], ["O", 0.8386, 0.4752, 0.5431], ["O", 0.7227, 0.8167, 0.7279], ["O", 0.1018, 0.9204, 0.9437], ["Ga", 0.2041, 0.2867, 0.9762], ["O", 0.3116, 0.7804, 0.7552], ["O", 0.9206, 0.0958, 0.0238], ["O", 0.1615, 0.1357, 0.9374], ["Ga", 0.7039, 0.3546, 0.9903], ["O", 0.562, 0.1902, 0.0179], ["O", 0.9239, 0.0854, 0.2637], ["O", 0.3374, 0.5935, 0.5456], ["Ga", 0.5612, 0.9684, 0.248], ["O", 0.057, 0.3806, 0.9762], ["O", 0.9871, 0.4582, 0.7951], ["Ga", 0.2791, 0.046, 0.3086], ["O", 0.0079, 0.2647, 0.5864], ["O", 0.3919, 0.1548, 0.7942], ["B", 0.5857, 0.7256, 0.2562], ["Ga", 0.1476, 0.3264, 0.6475], ["O", 0.3551, 0.349, 0.9622], ["Ga", 0.0764, 0.4143, 0.2666], ["Ga", 0.5705, 0.4864, 0.2434], ["O", 0.9747, 0.6345, 0.9395], ["O", 0.8161, 0.3044, 0.1385], ["O", 0.6692, 0.0974, 0.7532], ["Ga", 0.4387, 0.4641, 0.0452], ["Ga", 0.8381, 0.9686, 0.0853], ["Ga", 0.2092, 0.5492, 0.4708], ["O", 0.518, 0.9473, 0.0917], ["B", 0.4164, 0.8073, 0.7005], ["Ga", 0.8037, 0.3588, 0.2886], ["Ga", 0.0699, 0.8676, 0.515], ["N", 0.9425, 0.4146, 0.3502], ["Ga", 0.3547, 0.679, 0.9483], ["O", 0.1974, 0.7009, 0.9742], ["O", 0.251, 0.2442, 0.1219], ["Ga", 0.8826, 0.7947, 0.6913], ["O", 0.0858, 0.522, 0.1496], ["O", 0.1526, 0.3398, 0.8092], ["N", 0.9291, 0.8606, 0.1542], ["N", 0.5163, 0.5137, 0.624], ["Ga", 0.5427, 0.4978, 0.7922], ["O", 0.9196, 0.8354, 0.8395], ["Ga", 0.9341, 0.1995, 0.1388], ["O", 0.2366, 0.2058, 0.3161], ["Ga", 0.2061, 0.0114, 0.0343], ["B", 0.6833, 0.9263, 0.4479], ["O", 0.3118, 0.0305, 0.4672], ["Ga", 0.6227, 0.0523, 0.0297], ["Ga", 0.9469, 0.1138, 0.6039], ["O", 0.6822, 0.7236, 0.1807], ["O", 0.0691, 0.0305, 0.5323], ["O", 0.853, 0.5876, 0.1478], ["Ga", 0.469, 0.254, 0.9067], ["O", 0.7051, 0.0343, 0.1781], ["N", 0.8837, 0.7016, 0.369], ["O", 0.1038, 0.8682, 0.3568], ["O", 0.5487, 0.1262, 0.5569], ["Ga", 0.6969, 0.2103, 0.513], ["O", 0.8192, 0.4701, 0.9659], ["N", 0.2575, 0.2119, 0.6284], ["O", 0.5265, 0.6302, 0.283], ["O", 0.1449, 0.676, 0.4061], ["O", 0.5516, 0.8263, 0.3058], ["Ga", 0.0588, 0.7664, 0.9084], ["Ga", 0.4898, 0.3613, 0.5784], ["O", 0.43, 0.2917, 0.4427], ["N", 0.1067, 0.4771, 0.5786], ["Ga", 0.9589, 0.5169, 0.0447], ["Ga", 0.5843, 0.008, 0.6597], ["Ga", 0.4412, 0.1291, 0.4451], ["O", 0.7378, 0.6867, 0.9386], ["O", 0.1198, 0.709, 0.7475], ["O", 0.44, 0.0684, 0.2938], ["Ga", 0.1978, 0.6303, 0.1199], ["Ga", 0.8339, 0.5792, 0.8466], ["O", 0.4019, 0.3327, 0.7073], ["O", 0.818, 0.1079, 0.5101], ["O", 0.3447, 0.585, 0.0886], ["O", 0.1987, 0.822, 0.5916], ["O", 0.645, 0.0208, 0.3875], ["Ga", 0.8088, 0.5717, 0.4164], ["O", 0.7819, 0.2465, 0.8827], ["Ga", 0.9707, 0.3979, 0.5066], ["Ga", 0.077, 0.0393, 0.8354], ["B", 0.4363, 0.8992, 0.0157], ["Ga", 0.2109, 0.0668, 0.5891], ["O", 0.0674, 0.2597, 0.202], ["N", 0.607, 0.472, 0.082], ["Ga", 0.7803, 0.0884, 0.3264], ["O", 0.6288, 0.8973, 0.5481], ["N", 0.9225, 0.8272, 0.5453], ["Ga", 0.8298, 0.0956, 0.8676], ["O", 0.7777, 0.876, 0.4034], ["Ga", 0.0402, 0.5726, 0.6945], ["B", 0.8608, 0.7956, 0.4435], ["Ga", 0.0307, 0.9556, 0.235], ["B", 0.0596, 0.3941, 0.8584], ["N", 0.7415, 0.9746, 0.9505], ["O", 0.185, 0.7526, 0.2154], ["O", 0.7025, 0.4728, 0.3346], ["O", 0.8975, 0.6372, 0.7082], ["O", 0.699, 0.6394, 0.5252], ["B", 0.4384, 0.6082, 0.6002], ["N", 0.1647, 0.0479, 0.1906], ["Ga", 0.3402, 0.0006, 0.8193], ["O", 0.4398, 0.3969, 0.2174], ["Ga", 0.7099, 0.6001, 0.0688]]}, "structure_after_r2scan": {"lattice_angstrom": [[11.474, -0.016, -0.145], [-0.016, 11.608, -0.12], [-0.145, -0.12, 11.88]], "sites_fractional": [["Ga", 0.6302, 0.749, 0.6108], ["Ga", 0.6969, 0.4972, 0.614], ["Ga", 0.7534, 0.8272, 0.8843], ["O", 0.4583, 0.797, 0.9819], ["O", 0.2167, 0.4407, 0.3534], ["B", 0.1798, 0.1995, 0.1946], ["Ga", 0.3405, 0.3393, 0.3222], ["B", 0.1469, 0.7549, 0.3265], ["N", 0.9381, 0.0664, 0.7568], ["N", 0.3506, 0.9818, 0.9683], ["O", 0.2042, 0.9993, 0.7332], ["B", 0.2073, 0.7679, 0.6981], ["O", 0.4431, 0.5633, 0.8906], ["O", 0.4552, 0.9242, 0.7208], ["O", 0.7016, 0.5383, 0.7647], ["N", 0.4757, 0.7238, 0.642], ["O", 0.7242, 0.2367, 0.3591], ["Ga", 0.8508, 0.7331, 0.2188], ["Ga", 0.6774, 0.2647, 0.7632], ["N", 0.6579, 0.3266, 0.6142], ["B", 0.3477, 0.2317, 0.7086], ["N", 0.5865, 0.3566, 0.8604], ["O", 0.8375, 0.4738, 0.539], ["O", 0.7173, 0.8233, 0.7273], ["O", 0.1041, 0.9206, 0.939], ["Ga", 0.2018, 0.287, 0.9724], ["O", 0.3137, 0.78, 0.7593], ["O", 0.9207, 0.0922, 0.0284], ["O", 0.159, 0.1364, 0.9293], ["Ga", 0.7035, 0.349, 0.992], ["O", 0.5747, 0.1982, 0.015], ["O", 0.9296, 0.0878, 0.2694], ["O", 0.3361, 0.5899, 0.5464], ["Ga", 0.5638, 0.9716, 0.2478], ["O", 0.0588, 0.3861, 0.9702], ["O", 0.9811, 0.461, 0.793], ["Ga", 0.2779, 0.0487, 0.3052], ["O", 0.004, 0.2635, 0.5884], ["O", 0.3941, 0.1559, 0.7923], ["B", 0.5871, 0.7275, 0.2502], ["Ga", 0.1465, 0.328, 0.6484], ["O", 0.3557, 0.3481, 0.9606], ["Ga", 0.078, 0.4152, 0.267], ["Ga", 0.5681, 0.4877, 0.2386], ["O", 0.9756, 0.6333, 0.9425], ["O", 0.8128, 0.3016, 0.1403], ["O", 0.6728, 0.098, 0.7539], ["Ga", 0.4431, 0.4684, 0.0323], ["Ga", 0.839, 0.9651, 0.0828], ["Ga", 0.2033, 0.5498, 0.4738], ["O", 0.5144, 0.9565, 0.0948], ["B", 0.4162, 0.8077, 0.7021], ["Ga", 0.8025, 0.3575, 0.2879], ["Ga", 0.0703, 0.8612, 0.5145], ["N", 0.9451, 0.4111, 0.3496], ["Ga", 0.3557, 0.6821, 0.9494], ["O", 0.1981, 0.7034, 0.98], ["O", 0.2512, 0.2343, 0.1108], ["Ga", 0.8803, 0.799, 0.6942], ["O", 0.0914, 0.5197, 0.1508], ["O", 0.1506, 0.3443, 0.8063], ["N", 0.9272, 0.8585, 0.1566], ["N", 0.5173, 0.5137, 0.6269], ["Ga", 0.5436, 0.4968, 0.7913], ["O", 0.9156, 0.8328, 0.8438], ["Ga", 0.9321, 0.1956, 0.1433], ["O", 0.2411, 0.2098, 0.3064], ["Ga", 0.2065, 0.0186, 0.0306], ["B", 0.6845, 0.9292, 0.4474], ["O", 0.3049, 0.034, 0.4631], ["Ga", 0.6246, 0.0559, 0.0362], ["Ga", 0.9452, 0.1111, 0.6078], ["O", 0.681, 0.724, 0.1739], ["O", 0.0642, 0.0248, 0.5355], ["O", 0.8564, 0.5884, 0.1474], ["Ga", 0.4716, 0.2537, 0.9056], ["O", 0.7078, 0.0368, 0.1807], ["N", 0.8753, 0.7016, 0.3692], ["O", 0.1027, 0.8672, 0.3585], ["O", 0.5492, 0.1229, 0.5598], ["Ga", 0.6966, 0.2111, 0.5132], ["O", 0.8182, 0.4698, 0.9691], ["N", 0.2553, 0.2114, 0.6302], ["O", 0.5275, 0.6329, 0.2775], ["O", 0.1401, 0.6758, 0.4067], ["O", 0.5576, 0.829, 0.3013], ["Ga", 0.0589, 0.7654, 0.9095], ["Ga", 0.4895, 0.36, 0.5828], ["O", 0.4308, 0.2885, 0.4485], ["N", 0.1031, 0.4772, 0.5791], ["Ga", 0.9616, 0.5175, 0.0464], ["Ga", 0.5877, 0.0057, 0.6594], ["Ga", 0.4406, 0.1252, 0.4479], ["O", 0.7351, 0.6844, 0.9374], ["O", 0.1191, 0.708, 0.751], ["O", 0.4403, 0.0662, 0.2985], ["Ga", 0.2031, 0.6305, 0.1215], ["Ga", 0.8377, 0.5767, 0.8494], ["O", 0.4019, 0.3348, 0.708], ["O", 0.8169, 0.1063, 0.5114], ["O", 0.3504, 0.5867, 0.085], ["O", 0.1981, 0.8141, 0.5959], ["O", 0.647, 0.0232, 0.3874], ["Ga", 0.8033, 0.5725, 0.4184], ["O", 0.7873, 0.2456, 0.883], ["Ga", 0.9695, 0.3937, 0.5032], ["Ga", 0.0756, 0.035, 0.8307], ["B", 0.4358, 0.9061, 0.0144], ["Ga", 0.2091, 0.0659, 0.5879], ["O", 0.07, 0.2634, 0.1947], ["N", 0.6061, 0.4703, 0.0811], ["Ga", 0.7859, 0.0896, 0.3318], ["O", 0.6278, 0.898, 0.5428], ["N", 0.9239, 0.815, 0.5498], ["Ga", 0.8219, 0.0901, 0.8633], ["O", 0.7828, 0.8817, 0.4087], ["Ga", 0.0331, 0.573, 0.6911], ["B", 0.8594, 0.7941, 0.4469], ["Ga", 0.0326, 0.9549, 0.2353], ["B", 0.0576, 0.3985, 0.8549], ["N", 0.7367, 0.9732, 0.9517], ["O", 0.1882, 0.7489, 0.2217], ["O", 0.7025, 0.4739, 0.3299], ["O", 0.8923, 0.6404, 0.7119], ["O", 0.6973, 0.6384, 0.5279], ["B", 0.4375, 0.6074, 0.6023], ["N", 0.1643, 0.046, 0.1861], ["Ga", 0.34, 0.002, 0.8167], ["O", 0.4395, 0.395, 0.2244], ["Ga", 0.7122, 0.5967, 0.0648]]}, "run_times": ["r²SCAN and HSE06 on the channel's crystal in our DFT code (8 atoms): 8 s on 16 vCPUs (Intel Xeon).", "melt, quench and vibrations of the glass with PET-MAD, 6 runs (130 atoms): 2,756 to 4,116 s each on 4 vCPUs (AMD EPYC).", "r²SCAN relaxation of the glass in our DFT code, 6 runs (130 atoms): 317 to 562 s each on 16 vCPUs (Intel Xeon).", "levels of the glass in our DFT code, once with HSE06 and twice with dielectric-dependent PBE0, 6 runs (130 atoms): 560 to 943 s each on 16 vCPUs (Intel Xeon).", "melt and quench of the insulator on the channel with PET-MAD, 10 runs (297 atoms): 691 to 2,737 s each on 16 vCPUs (AMD EPYC, Intel Xeon).", "r²SCAN relaxation of the stack in our DFT code, 10 runs (393 atoms): 170 to 499 s each on 16 vCPUs (Intel Xeon)."]}